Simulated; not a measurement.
{"formula": "AuAmBr6", "space_group": "C2/m", "property": "band gap", "method": {"name": "HSE06, without phonons or spin–orbit coupling", "program": "our DFT code", "known_error": "We have no test on such magnets, and in our tests on four magnetic dioxides of actinides HSE06 missed the measured gap by 0.3 eV on average."}, "notes": ["Whether the gap is direct is judged in the zone of the magnetic cell, which is twice as large as the crystal's primitive cell and folds its bands.", "With americium this gap may depend on the code: in our one test, of its diiodide, VASP's was 0.4 eV narrower than our DFT code's.", "HSE06 with spin–orbit coupling isn't set up here for magnets.", "Spin–orbit coupling, which is left out, splits a partly filled f shell, and may change this gap markedly.", "The remaining notes are on the crystal's structure and ground state.", "Nearly all the compounds of Am from which the hull is built are copies of like elements' compounds, so a missing competing phase is likelier than usual.", "A partly filled 5f shell has several states in r²SCAN, and a calculation can end in one that is up to 0.1 eV per atom above the lowest, with another gap and another ranking of the magnetic orders. In our tests against measurement, r²SCAN bound trivalent americium too weakly, by about 0.8 eV for each Am atom, and tetravalent by 0.4. So it can make americium divalent where it really isn't.", "The ground state's moments on americium are the spins alone, without the orbital moments that spin–orbit coupling brings. In trivalent americium, the usual kind, the orbital moment cancels the spin, so americium may really have no moment.", "r²SCAN puts the filled 5f levels of americium too high and the empty ones too low, so the real gap may be much wider than r²SCAN's, as it was by 1.5 to 2 eV in our tests of three dioxides.", "The ground state's two gaps alone don't show whether spin–orbit coupling has inverted the bands.", "r²SCAN+rVV10 can choose the wrong magnetic order, or give one to a crystal that really has none."], "caution": "The crystal's structure or ground state is in some doubt; see the notes after the results.", "structure": {"cell": {"a": 7.167, "b": 10.725, "c": 7.243, "beta": 113}, "sites": [["Au", "2a", 0, 0, 0], ["Am", "2d", 0, 0.5, 0.5], ["Br", "4i", 0.2729, 0, 0.7273], ["Br", "8j", 0.2029, 0.1711, 0.2192]], "relaxed_in": "r²SCAN+rVV10", "starting_structure": "a guess, made by putting other elements into a known structure and scaling its cell"}, "values": {"band_gap_eV": 1.21, "gap_type": "indirect", "least_direct_gap_eV": 1.26, "band_gap_with_spin_orbit_eV": null}, "ground_state": {"method": "r²SCAN+rVV10", "program": "our DFT code", "energy_above_hull_meV_per_atom": 78, "band_gap_eV": 0.41, "band_gap_with_spin_orbit_eV": 0.24, "magnetic_order": "antiferromagnetic"}, "notes_on_the_results": {"notes": ["The remaining notes are on the crystal's structure and ground state.", "The crystal's relaxation moved far from the starting structure."]}, "run_times": {"this_property": ["Our DFT code, HSE06 single point with band energies (16 atoms, 18 k-points, bands at 7 k-points, spin-polarised): 14 min on 16 vCPUs (Intel Xeon).", "Our DFT code, HSE06 single point with band energies (16 atoms, 18 k-points, bands at 7 k-points, spin-polarised): 23 min on 32 vCPUs (Intel Xeon).", "Our DFT code, PBEsol+U single point, 2 runs (16 atoms, 9 k-points, spin-polarised): 22 to 44 s each on 4 vCPUs (Intel Xeon).", "Our DFT code, PBEsol+U single point (16 atoms, 9 k-points, spin-polarised): 19 s on 16 vCPUs (Intel Xeon).", "Our DFT code, PBEsol+U search for the lowest filling of the orbitals (16 atoms, 9 k-points, spin-polarised, light settings): 7.1 min on 4 vCPUs (Intel Xeon).", "Together these used 17 vCPU-hours."]}}